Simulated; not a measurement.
{"formula": "Sc6SbP3S2", "space_group": "C2/m", "property": "Mössbauer parameters", "of": {"nucleus": "121Sb"}, "method": {"name": "r²SCAN", "program": "dft", "known_error": "In our tests its isomer shifts missed 16 measured ones by 0.5 mm/s on average, and its quadrupole couplings missed 83 measured ones of various elements, three of them Sb's, by 10% in the median."}, "notes": ["The parameters are for atoms at rest. Velocities are for the γ ray of 37.13 keV. The coupling is eQVzz, for the ground level's tabulated quadrupole moment Q of −543 mb (Stone, IAEA, INDC(NDS)-0833, 2021).", "The isomer shift is against InSb, from the density at the nucleus by a straight line that is fitted to the measured shifts of 16 sites. In our tests that line put InSb itself at +0.47 mm/s, and not at zero. How well it ranks similar crystals hasn't been tested.", "Spin–orbit coupling is left out, which can move the gradients at and beside Sb. In our tests it moved some heavy elements' by next to nothing, and Bi's in Bi₂Se₃ by over half."], "caution": "Some of these results are doubtful; see the notes after them.", "structure": {"cell": {"a": 16.608, "b": 3.795, "c": 7.657, "beta": 103.59}, "sites": [["Sc", "4i", 0.1656, 0, 0.5896], ["Sc", "4i", 0.1751, 0, 0.0819], ["Sc", "4i", 0.5006, 0, 0.7294], ["Sb", "2a", 0, 0, 0], ["P", "2c", 0, 0, 0.5], ["P", "4i", 0.3345, 0, 0.1688], ["S", "4i", 0.3305, 0, 0.6619]], "relaxed_in": "r²SCAN", "starting_structure": "a calculated one from the Alexandria database"}, "values": {"sites": {"Sb": {"isomer_shift_mm_per_s": 1.29, "quadrupole_coupling_mm_per_s": 0.95, "Vzz_1e21_V_per_m2": -2.16, "asymmetry": 0.6, "Vzz_axis": "at 45° to its shortest bond (to Sc)"}}}, "ground_state": {"method": "r²SCAN", "program": "dft", "energy_above_hull_meV_per_atom": 46, "magnetic_order": "none"}, "notes_on_the_results": {"notes": ["At Sb, a coarser mesh of k-points changes the quadrupole coupling by 0.06 mm/s.", "By Löwdin's projections, Sb's valence shell holds 1.56 s and 4.05 p electrons, of which the p orbital along the axis of Vzz holds 1.37 electrons, and the two across it 1.34 each on average. These counts move charge from anions to cations, so they compare only between sites with like neighbours, and to about 0.03 electron. In our tests an imbalance of under 0.2 electron followed the gradient poorly. In a few test crystals an s electron was worth about −19 mm/s of shift, and a p electron +1."]}, "run_times": {"this_property": ["r²SCAN single point with electric field gradients, 2 runs (12 atoms): 12 s (450 k-points) and 22 s (972 k-points) on 16 vCPUs (AMD EPYC).", "r²SCAN single point (12 atoms, 450 k-points): 18 s on 16 vCPUs (AMD EPYC).", "Together these used 14 vCPU-minutes."]}}